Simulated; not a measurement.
{"formula": "MgGaF5", "space_group": "C222_1", "property": "band gap", "method": {"name": "HSE06, without phonons or spin–orbit coupling, but for the values that name the coupling", "program": "dft"}, "notes": ["HSE06's band edges were sought on its k-mesh, at points where the ground state's bands lie at or near their edges, and where its own levels pointed to a narrower gap. So a place that symmetry doesn't fix is usually taken from those bands, and is only rough.", "Coordinates of k are in the reciprocal axes of the conventional cell."], "values": {"band_gap_eV": 8.34, "gap_type": "indirect", "valence_top_at": "near k = (0.33, 1, 0)", "conduction_bottom_at": "Γ", "least_direct_gap_eV": 8.44, "least_direct_gap_at": "Γ", "band_gap_with_spin_orbit_eV": 8.33}, "structure": {"cell": {"a": 4.744, "b": 14.141, "c": 4.575}, "sites": [["Mg", "4b", 0, 0.1887, 0.25], ["Ga", "4b", 0, 0.4083, 0.25], ["F", "4a", 0.6626, 0, 0], ["F", "8c", 0.1716, 0.3026, 0.0338], ["F", "8c", 0.1953, 0.1018, 0.9973]], "relaxed_in": "r²SCAN", "starting_structure": "a calculated one, made by putting other elements into a structure from the Materials Project or the Crystallography Open Database and relaxing it with the learned potential PET-OMat"}, "ground_state": {"method": "r²SCAN", "program": "dft", "energy_above_hull_meV_per_atom": 17, "band_gap_eV": 6.82, "magnetic_order": "none"}, "notes_on_the_results": {"notes": ["The gap with spin–orbit coupling is HSE06's, less the 0.01 eV that the coupling takes from the gap in r²SCAN on this structure."], "on_the_method": {"known_error": "In our tests on 19 halides to which it gave over 6 eV, HSE06 was 2 eV narrower than the measured gap on average."}}, "run_times": {"this_property": ["HSE06 single point with band energies (14 atoms, 36 k-points, bands at 3 k-points): 23 s on 16 vCPUs (AMD EPYC).", "r²SCAN+SOC single point with band energies (14 atoms, 75 k-points, with a search for the band edges over many further k-points): 23 s on 16 vCPUs (AMD EPYC).", "Together these used 12 vCPU-minutes.", "Of these, the runs added for a study of the band edges with spin–orbit coupling (methods run: r²SCAN+SOC) used 6.1 vCPU-minutes.", "A calculation may also rest on runs that weren't added for it."]}}